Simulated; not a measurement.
{"material": "amorphous SiO₂/largely crystalline HfO₂ with an oxide layer of 75% Rb and 25% Ga", "family": "dipole layers between amorphous silica and largely crystalline hafnia", "design": {"dopant": "Ga", "codopant": "Rb", "share": 75}, "added_cations_1e14_per_cm2": {"Ga": 1.81, "Rb": 5.44}, "method": "Learned potentials made this structure. NEP89 quenched the two films, and PET-MAD relaxed them, and then, with every mass set to 25 u, melted the middle of the stack at 5000 K, held it at 3200 K for 4.5 ps, cooled it to 1400 K in 9 ps and then to 100 K, and relaxed it. r²SCAN at 500 eV (PAW, Γ point, dipole correction) then relaxed it for up to 12 steps, towards 0.12 eV/Å. Atoms tagged 0 stayed where the potentials put them, and those tagged 2 moved as one body. The undoped stacks' and crystalline oxides' values were calculated beforehand in the DFT code, with the same PAW files. A threshold shift is the vacuum step of a blank, which is the same stack with a layer of HfO₂, less this stack's.", "check_against_measurements": "This method missed its check: for six elements, differences between mean shifts were 0.32 V off, where 0.25 was allowed and predicting no change gives 0.44. That supports a large change's direction, and not its size. The other quantities are unchecked. No measured shift was compared for Ga. No measured shift was compared for Rb.", "limits": "There is no silicon channel, gate metal or fixed charge, and the layer was put at the interface by hand. The potentials have no explicit long-range electrostatics. PET-MAD's energies favour large dipoles more than r²SCAN's do, so it probably exaggerates differences between layers. The slab's free faces can set its gap. The melt's height is fixed by an assumed volume for each oxide, which the added thickness mostly repeats.", "note": "This is one small glass. Its step scatters from glass to glass by 0.6 to 1.2 V, depending on the layer, so only the mean of many is a prediction. A state's shares are as the DFT code divides it among the atoms, and another division would give other shares.", "zero_of_the_shifts": "The blank only adds HfO₂ to HfO₂, which should shift nothing, yet its vacuum step lies 0.26 ± 0.05 V from that of the stack with no layer, for an unknown cause. So the zero of these shifts is unsure by about that much, and those from the blank were mostly more negative than the measured ones.", "threshold_shift_of_all_cells_V": {"mean": -1.394, "standard_error": 0.114, "cells": 125, "mean_from_the_stack_with_no_layer": -1.127}, "r2SCAN": {"vacuum_step_hafnia_less_silica_eV": -1.952, "slab_gap_eV": 2.533, "highest_filled_state_shares": {"O": 0.95, "Si": 0.02, "Hf": 0.0, "Ga": 0.0, "Rb": 0.03}, "lowest_empty_state_shares": {"O": 0.39, "Si": 0.0, "Hf": 0.6, "Ga": 0.0, "Rb": 0.0}, "threshold_shift_V": 0.781, "largest_force_left_eV_per_angstrom": 0.195, "dopants": {"Ga": {"effective_coordination_number": 3.97, "oxygen_bond_angstrom": 1.827, "share_of_its_oxygens_on_Si": 0.38, "share_of_its_oxygens_on_Hf": 0.62}, "Rb": {"effective_coordination_number": 5.45, "oxygen_bond_angstrom": 2.906, "share_of_its_oxygens_on_Si": 0.58, "share_of_its_oxygens_on_Hf": 0.5}}, "Si_O_Si_bridges": 44, "oxygens_on_one_Si": 8, "O_O_bonds": 0}, "structure_from_the_learned_potentials": {"cell_angstrom": [10.5, 10.5, 29.0], "elements": "O O O O O Si Si O O O O O O O Si O O Si O O O Si Si Si Si O O Si O O O Si O Si O O O O O O O Si O O O Si O Si O O Si Si O O Si O Si O O Si Si O O O Si O Si O O Si O Si Hf Hf Hf Hf Hf O O O O Hf O O Hf O Hf Hf Hf O O O O Hf O Hf O O O O O O O O O O O O O O O Hf Hf O Hf O Hf O O O Hf O Hf O O O O Hf O Hf O Hf Hf Hf O O O O O O O O O Hf Ga Rb Rb O Ga O O Rb O Rb Rb Rb O O", "tags": "11101111001111100001111010001011000001101101100001000001001011000110000121212121212221212211122211122221221121121221221211112211111121221221221111111111111111", "positions_angstrom": [[2.23, 8.489, 12.957], [2.458, 9.646, 10.548], [2.211, 4.498, 9.939], [6.349, 4.383, 5.692], [6.815, 9.057, 9.074], [2.756, 9.812, 12.13], [9.318, 5.388, 12.415], [1.798, 0.504, 12.7], [3.03, 7.819, 6.045], [0.044, 4.913, 8.423], [8.742, 4.147, 13.21], [6.328, 1.61, 12.207], [8.1, 0.661, 10.187], [5.404, 6.011, 11.573], [0.845, 1.846, 12.833], [4.617, 9.996, 6.213], [5.6, 1.878, 5.699], [1.66, 4.864, 8.479], [2.139, 3.711, 7.447], [0.086, 0.474, 9.624], [7.206, 9.238, 11.702], [4.36, 5.212, 12.529], [2.6, 9.814, 8.958], [7.954, 4.515, 5.957], [6.71, 5.552, 10.635], [3.749, 8.804, 8.394], [10.024, 2.492, 7.378], [2.183, 3.877, 5.826], [4.606, 2.264, 10.231], [4.959, 3.397, 7.772], [9.988, 1.542, 11.917], [5.632, 2.799, 11.384], [3.728, 3.622, 5.396], [8.817, 10.15, 6.093], [9.662, 0.844, 5.361], [1.021, 2.878, 5.231], [1.15, 9.013, 8.392], [2.744, 5.461, 12.263], [6.534, 6.406, 9.256], [2.187, 6.271, 7.884], [6.556, 3.919, 10.61], [1.629, 4.526, 11.455], [5.723, 0.973, 8.172], [9.241, 8.782, 9.958], [1.678, 3.065, 12.133], [6.803, 7.678, 8.244], [1.872, 5.429, 5.418], [10.202, 9.527, 8.875], [5.679, 7.827, 7.075], [0.512, 2.031, 14.365], [5.149, 3.364, 6.144], [10.038, 2.383, 5.751], [9.385, 9.998, 7.594], [8.171, 4.303, 7.572], [5.798, 0.552, 6.589], [3.138, 0.88, 8.565], [9.48, 3.697, 8.32], [8.848, 3.365, 5.211], [9.752, 6.573, 13.401], [4.233, 8.568, 6.88], [7.784, 9.565, 10.254], [9.32, 2.952, 9.753], [7.244, 10.468, 6.21], [8.555, 5.945, 5.44], [9.135, 7.288, 6.16], [0.16, 5.12, 11.451], [4.499, 1.929, 8.665], [8.223, 7.359, 7.518], [0.26, 7.228, 6.337], [1.817, 6.752, 6.373], [8.934, 8.699, 5.358], [9.513, 1.457, 10.36], [0.935, 1.622, 23.353], [4.801, 4.988, 19.651], [3.53, 3.372, 22.268], [0.031, 8.627, 19.542], [8.778, 6.872, 22.245], [3.684, 3.348, 20.125], [2.414, 5.121, 21.973], [6.218, 3.366, 20.147], [7.658, 5.123, 21.96], [10.167, 1.788, 19.675], [4.901, 3.376, 23.742], [7.343, 10.367, 23.778], [6.195, 1.621, 23.364], [4.412, 8.392, 17.818], [3.531, 6.874, 22.265], [7.46, 3.537, 18.659], [8.776, 10.372, 22.244], [2.087, 3.37, 23.789], [6.161, 0.165, 19.656], [9.157, 6.896, 20.036], [1.754, 8.852, 18.266], [6.195, 5.122, 23.362], [10.145, 3.372, 23.72], [0.94, 5.12, 23.355], [3.477, 1.237, 17.946], [6.555, 5.463, 18.655], [0.76, 3.343, 19.129], [4.94, 1.628, 21.783], [4.94, 8.622, 21.781], [7.344, 6.872, 23.776], [2.086, 6.873, 23.782], [3.718, 10.297, 20.148], [7.66, 8.622, 21.957], [10.187, 1.626, 21.763], [5.907, 2.609, 17.824], [7.08, 7.43, 16.439], [10.188, 8.626, 21.765], [6.919, 8.306, 19.149], [6.497, 9.715, 14.319], [6.197, 8.62, 23.36], [7.95, 6.892, 18.156], [7.343, 3.373, 23.778], [0.939, 8.623, 23.353], [4.005, 6.942, 20.067], [3.528, 10.375, 22.264], [4.899, 10.375, 23.736], [6.685, 10.405, 16.94], [2.085, 10.373, 23.786], [3.0, 7.254, 14.332], [9.242, 8.687, 18.031], [4.882, 1.792, 19.428], [2.111, 6.764, 16.024], [10.146, 6.873, 23.719], [4.899, 6.874, 23.741], [8.926, 3.475, 20.18], [5.083, 8.768, 19.69], [4.044, 8.601, 15.137], [2.786, 7.031, 17.912], [3.705, 5.28, 18.012], [10.371, 5.073, 19.607], [8.776, 3.373, 22.245], [7.778, 10.248, 18.553], [2.412, 1.625, 21.97], [10.188, 5.121, 21.767], [9.049, 5.074, 18.022], [2.414, 8.626, 21.972], [4.938, 5.127, 21.782], [1.098, 6.614, 19.117], [10.143, 10.378, 23.718], [7.659, 1.622, 21.967], [9.067, 10.273, 20.166], [5.845, 8.938, 16.016], [2.498, 10.479, 18.758], [1.798, 10.464, 15.591], [10.457, 4.68, 15.384], [8.125, 5.935, 11.313], [6.034, 10.323, 12.661], [4.437, 5.866, 14.015], [0.875, 0.203, 19.544], [8.121, 1.894, 14.408], [8.643, 1.68, 18.304], [7.086, 6.935, 13.724], [9.964, 9.035, 12.734], [3.91, 3.328, 16.017], [4.729, 3.642, 12.494], [4.288, 10.057, 12.386]]}, "structure_after_r2SCAN": {"cell_angstrom": [10.5, 10.5, 29.0], "elements": "O O O O O Si Si O O O O O O O Si O O Si O O O Si Si Si Si O O Si O O O Si O Si O O O O O O O Si O O O Si O Si O O Si Si O O Si O Si O O Si Si O O O Si O Si O O Si O Si Hf Hf Hf Hf Hf O O O O Hf O O Hf O Hf Hf Hf O O O O Hf O Hf O O O O O O O O O O O O O O O Hf Hf O Hf O Hf O O O Hf O Hf O O O O Hf O Hf O Hf Hf Hf O O O O O O O O O Hf Ga Rb Rb O Ga O O Rb O Rb Rb Rb O O", "tags": "11101111001111100001111010001011000001101101100001000001001011000110000121212121212221212211122211122221221121121221221211112211111121221221221111111111111111", "positions_angstrom": [[2.284, 8.992, 13.177], [2.525, 9.672, 10.564], [2.146, 4.506, 9.957], [6.349, 4.383, 5.692], [6.845, 9.046, 9.099], [2.817, 10.12, 12.09], [9.306, 5.775, 12.357], [1.982, 0.963, 12.442], [3.03, 7.819, 6.045], [0.044, 4.913, 8.423], [8.905, 4.48, 13.174], [6.306, 1.929, 12.195], [8.11, 0.678, 10.2], [5.344, 6.262, 11.57], [0.816, 2.075, 12.789], [4.617, 9.996, 6.213], [5.6, 1.878, 5.699], [1.66, 4.864, 8.479], [2.139, 3.711, 7.447], [0.09, 0.495, 9.605], [7.178, 9.35, 11.727], [4.227, 5.492, 12.459], [2.605, 9.821, 8.958], [7.954, 4.515, 5.957], [6.637, 5.742, 10.66], [3.749, 8.804, 8.394], [10.024, 2.492, 7.378], [2.183, 3.877, 5.826], [4.582, 2.36, 10.207], [4.959, 3.397, 7.772], [9.997, 1.642, 11.889], [5.524, 3.037, 11.35], [3.728, 3.622, 5.396], [8.817, 10.15, 6.093], [9.662, 0.844, 5.361], [1.021, 2.878, 5.231], [1.15, 9.013, 8.392], [2.668, 5.787, 12.1], [6.464, 6.426, 9.213], [2.187, 6.271, 7.884], [6.483, 4.127, 10.62], [1.515, 4.831, 11.418], [5.723, 0.973, 8.172], [9.264, 8.803, 9.99], [1.445, 3.489, 12.294], [6.803, 7.678, 8.244], [1.872, 5.429, 5.418], [10.202, 9.527, 8.875], [5.679, 7.827, 7.075], [0.508, 2.049, 14.337], [5.149, 3.364, 6.144], [10.038, 2.383, 5.751], [9.385, 9.998, 7.594], [8.171, 4.303, 7.572], [5.798, 0.552, 6.589], [3.143, 0.892, 8.566], [9.48, 3.697, 8.32], [8.848, 3.365, 5.211], [9.666, 6.984, 13.332], [4.233, 8.568, 6.88], [7.816, 9.572, 10.275], [9.306, 2.975, 9.753], [7.244, 10.468, 6.21], [8.555, 5.945, 5.44], [9.135, 7.288, 6.16], [0.102, 5.546, 11.32], [4.499, 1.946, 8.654], [8.223, 7.359, 7.518], [0.26, 7.228, 6.337], [1.817, 6.752, 6.373], [8.934, 8.699, 5.358], [9.522, 1.478, 10.34], [1.521, 2.858, 23.258], [5.403, 6.225, 19.565], [4.116, 4.609, 22.173], [0.592, 9.865, 19.452], [9.364, 8.108, 22.149], [4.276, 4.591, 20.024], [3.0, 6.357, 21.877], [6.802, 4.561, 20.052], [8.244, 6.359, 21.865], [10.735, 2.987, 19.571], [5.487, 4.613, 23.646], [7.929, 11.603, 23.683], [6.781, 2.857, 23.269], [4.909, 9.647, 17.743], [4.117, 8.11, 22.17], [8.043, 4.739, 18.567], [9.362, 11.608, 22.148], [2.673, 4.606, 23.694], [6.733, 1.36, 19.496], [9.742, 8.111, 19.951], [2.294, 10.062, 18.143], [6.781, 6.358, 23.266], [10.731, 4.608, 23.624], [1.526, 6.356, 23.259], [4.067, 2.427, 17.874], [7.167, 6.657, 18.606], [1.342, 4.539, 19.048], [5.526, 2.865, 21.687], [5.526, 9.859, 21.686], [7.93, 8.108, 23.68], [2.672, 8.109, 23.686], [4.29, 11.522, 20.057], [8.246, 9.858, 21.862], [10.773, 2.862, 21.668], [6.52, 3.76, 17.732], [7.728, 8.391, 16.324], [10.774, 9.862, 21.67], [7.46, 9.479, 19.001], [6.719, 10.357, 14.24], [6.783, 9.856, 23.264], [8.58, 8.063, 18.089], [7.929, 4.61, 23.682], [1.525, 9.859, 23.257], [4.58, 8.168, 19.983], [4.114, 11.612, 22.169], [5.485, 11.612, 23.641], [7.296, 11.34, 16.743], [2.671, 11.609, 23.69], [3.27, 7.834, 14.446], [9.814, 9.882, 17.933], [5.464, 2.998, 19.348], [2.334, 7.653, 16.141], [10.732, 8.11, 23.624], [5.485, 8.11, 23.646], [9.508, 4.68, 20.088], [5.66, 9.988, 19.6], [4.642, 8.86, 15.22], [3.293, 8.199, 17.837], [4.35, 6.53, 17.908], [10.963, 6.267, 19.518], [9.362, 4.609, 22.15], [8.345, 11.449, 18.38], [2.998, 2.861, 21.874], [10.774, 6.357, 21.672], [9.654, 6.252, 17.942], [3.0, 9.862, 21.876], [5.524, 6.363, 21.686], [1.702, 7.829, 19.119], [10.729, 11.614, 23.623], [8.245, 2.858, 21.871], [9.621, 11.485, 20.049], [6.348, 9.756, 16.046], [3.068, 11.67, 18.653], [2.72, 11.367, 15.315], [10.676, 5.034, 15.177], [8.019, 6.2, 11.334], [6.121, 10.639, 12.546], [4.292, 6.144, 13.958], [1.46, 1.414, 19.478], [8.149, 2.356, 14.4], [9.226, 2.876, 18.18], [6.992, 7.286, 13.774], [9.834, 9.54, 13.406], [4.397, 4.421, 16.129], [4.574, 3.904, 12.411], [4.366, 10.278, 12.398]]}, "run_times": ["melt and quench of 2 cells with the learned potential PET-MAD, 64 runs (158 atoms): 2,617 to 5,335 s each on 4 vCPUs (AMD EPYC, Intel Xeon).", "r²SCAN relaxation, 125 runs (158 atoms): 124 to 1,173 s each on 16 vCPUs (AMD EPYC, Intel Xeon).", "HSE06 single point, 4 runs (158 atoms): 615 to 832 s each on 16 vCPUs (Intel Xeon)."]}